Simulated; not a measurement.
{"step": "AlHCl* → AlCl* + H*", "face": "Rh(111)", "about": "Part of a network of reactions for the thermal atomic layer deposition of Rh on itself. The slab was cut from the crystal at rev-vdW-DF2's lattice (a = 3.811 Å), and is 6.6 Å thick, with its lowest 50% of atoms held. In rev-vdW-DF2's tests of this slab with Cl, CO and an adatom, a finer k-mesh than the energies' moved an energy of adsorption by up to 0.01 eV (0.6%), a wider cell (where the site was the same) by 0.04 eV (2.1%), and more held layers by 0.06 eV (3.0%), where the percentages are of those energies' mean size. The clean slab has no moment in rev-vdW-DF2, but r²SCAN+rVV10 has a magnetic state that is 3 meV an atom lower, which isn't used.", "method": "Plane-wave PAW DFT in our DFT code. rev-vdW-DF2 made the structures and vibrations, from starts that learned potentials proposed, and r²SCAN+rVV10, optB88-vdW and RPBE are single points on those structures. optB88-vdW is close kin to rev-vdW-DF2, so their agreement shows little, and RPBE has no dispersion, so it binds large fragments too weakly. A star marks what is adsorbed. Each fragment is alone in its cell on a clean face, where a film that grows is crowded and rough. Energies are electronic, with no zero-point energy unless they say so. The slab is Rh64, with its lowest 32 atoms held, in a cell of 1.01 nm² by 22.5 Å, with a dipole correction. Its k-mesh is 2×2 shifted for structures and 3×3 shifted for energies, which are extrapolated from a Gaussian smearing of 0.2 eV. Each energy had a search for lower electronic states. rev-vdW-DF2's also tested for a magnet, and the other methods have spin only where it found one. Wavenumbers are with the slab held still, so by the reduced mass the stretch of a bond to one of its atoms is too low, by up to about half where that atom is much the lighter. Reactants and products are each at their lowest found, and apart, from runs that aren't among those timed here. Atoms count as bonded within 1.22 times the sum of their covalent radii plus 0.1 Å, and hollows of different stacking aren't told apart.", "search": "The learned potential PET-MAD began 18 scans and 40 guesses with the bonds half made, and refined the lowest, which it also tried at 24 other places. Another learned potential climbed from 32 copies of the lowest tops. DFT tried 3 of the lowest paths, and a lower one may exist. Moves between sites and conformers are taken to be faster than the step. One calculator jumped between all these structures, which is the likely cause of any warning on its trajectory's energy.", "known_errors": ["Against 15 barriers of small molecules on Ru, Rh, Ir and NiAl, derived from measurements (three are those of functionals that match molecular beams, one of them RPBE), the mean absolute error was 0.41 eV (46% of the mean size) in rev-vdW-DF2, 0.50 (55%) in r²SCAN+rVV10, 0.35 (39%) in optB88-vdW and 0.16 (18%) in RPBE. On average rev-vdW-DF2 put the 7 from the gas 0.56 eV (77%) too low, the 5 splittings on the surface 0.29 eV (31%) too low and the 3 recombinations 0.28 eV (22%) too high. In rev-vdW-DF2, 29 differences between them of over 0.2 eV (0.87 on average) were 58% off, and 86% had the right sign. So rev-vdW-DF2 missed our pass mark (0.2 eV and 25%, with differences under 50% off and 85% right in sign). RPBE met it. Trends between faces are barely tested. No measured case had a halogen, a precursor or a large ligand, or was on Mo or a silicide.", "In all 26 whole reactions that were checked against tabulated enthalpies (of metal halides, carbonyls and RuO₄), all four methods put the way from the gaseous precursor to the film too far uphill, by a mean 1.6 to 1.9 eV a molecule (47% to 57% of the mean size). Their spread doesn't show this error, and how it's shared among the steps is unknown.", "A random 162 steps were searched again on PET-MAD alone, about three times as hard and from another seed. In rev-vdW-DF2 its top was over 0.1 eV lower (about 14% of a typical barrier) in 24, and that much higher in 11. Only 10 of the lower ones were converged saddles that lead to the products, and those were at most 0.5 eV lower.", "As a test of the program alone, VASP made r²SCAN+rVV10 single points on the same structures for 1099 steps of smaller fragments without spin. Its barriers differed from our DFT code's by a mean 0.004 eV (0.6% of their mean size), and by at most 0.03."], "outcome": "The top is a saddle that was converged on DFT's forces, with a negative curvature along its mode. DFT relaxations from its two sides gave the structures before and after it. Those could stop at 0.05 eV/Å, so either may be a shelf and no true minimum. The Al–H distance is already 2.10 Å in the minimum before this saddle, as such a bond is stretched in the reactant too.", "top_above_the_reactants_eV": {"rev-vdW-DF2": 0.02, "r²SCAN+rVV10": 0.03, "optB88-vdW": 0.03, "RPBE": 0.03, "range": "0.01 eV, of values near zero (0.01 eV without RPBE)"}, "reaction_energy_eV": {"rev-vdW-DF2": -0.08, "r²SCAN+rVV10": -0.05, "optB88-vdW": -0.06, "RPBE": -0.06, "range": "0.03 eV, of values near zero (0.03 eV without RPBE)", "signs": "agree"}, "rates": {"about": "By transition-state theory, at kT/h over the highest in free energy of the top and the two sides, with no tunnelling, diffusion or count of equivalent paths. Where two fragments meet, a constant is per site, and is to be multiplied by both coverages. The adsorbate's atoms vibrate harmonically on a rigid slab, with imaginary modes and those under 50 cm⁻¹ raised to that, which understates the entropy of what is loosely bound.", "°C": [200, 300, 400], "forward": {"rev-vdW-DF2_zero_point_change_to_the_top_eV": -0.03, "rev-vdW-DF2_prefactor_over_the_top_at_300_°C_per_s": "1.1e+13", "log10_rate_constant_per_s": {"rev-vdW-DF2": [13.0, 13.1, 13.1], "r²SCAN+rVV10": [13.0, 13.1, 13.1], "optB88-vdW": [13.0, 13.1, 13.1], "RPBE": [13.0, 13.1, 13.1], "range": [0.0, 0.0, 0.0], "range_without_RPBE": [0.0, 0.0, 0.0]}}, "backward": {"rev-vdW-DF2_zero_point_change_to_the_top_eV": -0.03, "rev-vdW-DF2_prefactor_over_the_top_at_300_°C_per_s": "1.8e+13", "log10_rate_constant_per_s": {"rev-vdW-DF2": [12.3, 12.5, 12.7], "r²SCAN+rVV10": [12.6, 12.8, 13.0], "optB88-vdW": [12.5, 12.7, 12.9], "RPBE": [12.5, 12.7, 12.9], "range": [0.3, 0.3, 0.3], "range_without_RPBE": [0.3, 0.3, 0.3]}}}, "in_rev-vdW-DF2": {"apart": {"AlHCl*": "Al to 3 Rh; H to 1 Rh", "AlCl*": "Al to 3 Rh", "H*": "H to 3 Rh"}, "along_the_path": {"before": {"eV_against_the_top_on_the_structures_mesh": -0.01, "parting_Al1–H3_Å": 2.1, "bonded": "Al to 3 Rh; H to 1 Rh"}, "top": {"eV_against_the_top_on_the_structures_mesh": 0.0, "parting_Al1–H3_Å": 2.38, "bonded": "Al to 3 Rh; H to 1 Rh"}, "after": {"eV_against_the_top_on_the_structures_mesh": -0.15, "parting_Al1–H3_Å": 3.27, "bonded": "Al to 3 Rh; H to 3 Rh"}}, "at_the_top": {"bonds_to_the_slab_Å": {"Al1–Rh(s)": [2.42, 2.47, 2.48], "H3–Rh(s)": [1.6]}, "own_bonds_Å": {"Al1–Cl2": 2.1}, "bader_charge_e": 1.07, "bader_charges_e": {"Al1": 1.98, "Cl2": -0.79, "H3": -0.11}, "work_function_eV": {"clean": 5.43, "with_it": 5.71}, "d_band_centre_of_the_bonded_atoms_when_clean_eV": -1.77, "largest_move_of_a_slab_atom_Å": 0.12, "wavenumbers_cm-1": "307i 47 53 144 177 184 200 574 1866", "structure_Å": "Al1 0.00 0.00 1.90; Cl2 0.05 0.05 4.00; H3 -2.11 -1.03 1.52; Rh(s) -1.40 -0.79 0.10; Rh(s) 0.00 1.62 0.03; Rh(s) 1.40 -0.79 0.03"}}, "doubts": ["Some of these results are doubtful; see the notes after them."], "notes_on_the_results": {"doubts": ["AlHCl* is 0.83 eV higher in rev-vdW-DF2 in the lowest pose found with no bond past the usual limit."]}, "run_times": ["a search for a fragment's poses with the learned potential PET-MAD (67 atoms): 127 s on 16 vCPUs (AMD EPYC).", "a search for a step's saddles with the learned potential PET-MAD (67 atoms): 804 s on 16 vCPUs (AMD EPYC).", "rev-vdW-DF2 search for a saddle and its ends in our DFT code, with the learned potential PET-MAD choosing the steps, 4 runs (67 atoms): 115 to 527 s each on 16 vCPUs (AMD EPYC, Intel Xeon).", "rev-vdW-DF2 relaxation of a slab in our DFT code (64 atoms): 27 s on 16 vCPUs (AMD EPYC).", "rev-vdW-DF2 single point on a slab in our DFT code, with a search for lower electronic states, 3 runs (64 to 67 atoms): 21 to 254 s each on 16 vCPUs (AMD EPYC).", "r²SCAN+rVV10 single point on a slab in our DFT code, with a search for lower electronic states, 2 runs (64 to 67 atoms): 103 to 145 s each on 16 vCPUs (AMD EPYC).", "optB88-vdW single point on a slab in our DFT code, with a search for lower electronic states, 2 runs (64 to 67 atoms): 43 to 91 s each on 16 vCPUs (AMD EPYC, Intel Xeon).", "RPBE single point on a slab in our DFT code, with a search for lower electronic states, 2 runs (64 to 67 atoms): 26 to 67 s each on 16 vCPUs (AMD EPYC, Intel Xeon).", "searches for saddles and their ends with a learned potential, and not DFT (67 atoms): 25 s on one shared H100.", "rev-vdW-DF2 force constants of an adsorbate by finite differences in our DFT code (67 atoms): 220 s on 16 vCPUs (AMD EPYC)."]}